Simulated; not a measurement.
{"formula": "Sr3FeN3", "space_group": "Cmcm", "property": "magnetic ordering temperature, exchange couplings and magnons", "method": {"name": "r²SCAN fit to collinear orders' energies, with a classical Monte Carlo", "program": "The DFT code and UppASD 6.0.2", "known_error": "On insulators in our tests, it came within a quarter of the measured ordering temperature for 8 of 17, and was mostly too high."}, "notes": ["These values belong to the calculated collinear order, which may well not be the real one, and another order would have others.", "The couplings are from the energies of collinear orders, with the relaxed crystal held. 16 runs were made, in cells of up to 28 atoms. The k-meshes have 45 to 90 points.", "The model leaves out anisotropy, which can hold a collinear order against a small gain.", "The Curie–Weiss temperature is much rougher than an ordering temperature, and can have the wrong sign where couplings compete.", "A coupling's neighbours are the number of such pairs that an atom of its first site has, on average.", "With the same couplings, quantum spins S would have mean-field and Curie–Weiss temperatures (S + 1)/S times as large as these classical ones.", "For Cr, Mn, Fe and Ni, r²SCAN's couplings are about 1.2 to 2.2 times too strong (judging by Alaei et al., arXiv:2504.15764). Classical spins order too low, which partly hides that in the temperature.", "The remaining notes are on the crystal's structure and ground state.", "r²SCAN can choose the wrong magnetic order, or give one to a crystal that really has none."], "caution": "Some of these results are doubtful; see the notes after them.", "structure": {"cell": {"a": 8.924, "b": 10.508, "c": 5.365}, "sites": [["Sr", "4c", 0, 0.1089, 0.25], ["Sr", "8g", 0.2132, 0.3797, 0.25], ["Fe", "4c", 0, 0.6999, 0.25], ["N", "4c", 0, 0.8727, 0.25], ["N", "8g", 0.1887, 0.6365, 0.25]], "relaxed_in": "r²SCAN", "starting_structure": "a guess, made by putting other elements into a known structure and scaling its cell"}, "values": {"neel_temperature_K": null, "mean_field_temperature_K": null, "curie_weiss_temperature_K": 29, "model_keeps_the_order": false, "magnon_bandwidth_meV": null, "mean_spins_with_what_they_induce_μB": {"Fe": 3.0}, "chief_couplings": [{"pair": "Fe–Fe", "distance_Å": 4.98, "neighbours": 2, "spins": "half opposed", "J_meV": -1.12}, {"pair": "Fe–Fe", "distance_Å": 5.31, "neighbours": 4, "spins": "half opposed", "J_meV": 5.1}, {"pair": "Fe–Fe", "distance_Å": 5.36, "neighbours": 2, "spins": "opposed", "J_meV": -3.18}, {"pair": "Fe–Fe", "distance_Å": 6.85, "neighbours": 2, "spins": "half opposed", "J_meV": -4.84}, {"pair": "Fe–Fe", "distance_Å": 6.89, "neighbours": 4, "spins": "parallel", "J_meV": 2.46}, {"pair": "Fe–Fe", "distance_Å": 8.73, "neighbours": 8, "spins": "opposed", "J_meV": -0.02}, {"pair": "Fe–Fe", "distance_Å": 8.92, "neighbours": 2, "spins": "parallel", "J_meV": -2.12}]}, "ground_state": {"method": "r²SCAN", "program": "dft", "energy_above_hull_meV_per_atom": 55, "magnetic_order": "antiferromagnetic"}, "notes_on_the_results": {"notes": ["Some of its fitted couplings may be false, so none of these values can be relied on.", "They are fitted to E = −Σ J e·e over pairs of unit vectors, so a positive J favours parallel spins. There are 7 couplings, out to 8.9 Å, which take in those of longer bonds. The fit misses the energies by 0.07 meV per spin, where those energies span 32 meV per spin.", "All of one atom's couplings add up to: Fe +12.2 meV. In such a sum each counts as positive where it favours this order. In the model, parallel spins lie 2.3 meV per spin above this order, with the structure held.", "Cooled in UppASD, the model ends in a spiral or canted state, 0.71 meV per spin below this order. That gain is 10.4% of the cooled state's energy. In that state the Fe–Fe pairs at 5.31 Å that are opposed in this order have a mean cosine of +0.11, and the Fe–Fe pairs at 5.31 Å that are parallel in this order have a mean cosine of +0.11.", "In a classical Monte Carlo (UppASD) the cooled state orders at 13 K, against 52 K in mean field. Since that state isn't the collinear order that was calculated, neither of its temperatures is given as a value. In one direction the order has next to no stiffness, so the Monte Carlo's figure depends much on the shape of the sample that was simulated, and isn't given as a value.", "The fit has strong couplings of opposite signs at about 6.9 Å. They may stand in for a longer bond that it lacks, in which case its ordering temperature and magnons may be far off.", "The remaining notes are on the crystal's structure and ground state.", "The crystal lies 55 meV per atom above another structure of this formula, one from the Materials Project in space group P6_3/m.", "Without a U, the gap in r²SCAN of a compound with moments on an open d shell can be several times too narrow."]}, "run_times": {"this_property": ["r²SCAN single point, 14 runs (28 atoms, spin-polarised): from 7 s to 30 s (both of those: 45 k-points) on 16 vCPUs (AMD EPYC), summing to 4.2 min.", "r²SCAN single point, 2 runs (14 atoms, 90 k-points, spin-polarised): 26 to 38 s each on 4 vCPUs (AMD EPYC).", "UppASD, classical Heisenberg Monte Carlo temperature scan with the model's ground state (4 spins and 48 couplings per cell, supercells of some thousands of spins): 45 s on 16 vCPUs (AMD EPYC).", "Together these used 84 vCPU-minutes."]}}